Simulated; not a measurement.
{"formula": "Na2ZnRhF7", "space_group": "Imma", "property": "effective masses", "method": {"name": "r²SCAN without spin–orbit coupling or phonons, as the bare bands' conductivity masses, averaged over each edge's carriers at 300 K", "program": "The DFT code and BoltzTraP2 26.3.1"}, "notes": ["A carrier's mass is the harmonic mean over directions.", "The distance to the next band is the least at one k-point, among the states within 0.1 eV of the edge.", "A density-of-states mass gives the effective density of states at 300 K, and can lie under the conductivity mass where a band isn't parabolic.", "Coordinates of k are in the reciprocal axes of the conventional cell.", "The remaining notes are on the crystal's structure and ground state.", "In our tests on compounds of Rh, Ir, Pd, Pt or Au with oxygen or a halogen, the gap in r²SCAN was typically 30 to 50% narrower than HSE06's, which may itself be too wide."], "caution": "Some of these results are doubtful; see the notes after them.", "structure": {"cell": {"a": 7.254, "b": 10.374, "c": 7.426}, "sites": [["Na", "4a", 0, 0, 0], ["Na", "4c", 0.25, 0.25, 0.25], ["Zn", "4d", 0.25, 0.25, 0.75], ["Rh", "4b", 0, 0, 0.5], ["F", "4e", 0, 0.25, 0.8449], ["F", "8h", 0, 0.095, 0.2662], ["F", "16j", 0.2084, 0.1168, 0.5549]], "relaxed_in": "r²SCAN", "starting_structure": "a calculated one from the Open Quantum Materials Database"}, "values": {"electron_mass_mₑ": 2.8, "electron_masses_by_direction_mₑ": {"along b": 2.0, "along a": 2.0, "along c": 14}, "electron_density_of_states_mass_mₑ": 4.8, "effective_density_of_conduction_states_at_300_K_per_cm3": 2.6e+20, "conduction_bottom_at": "zone-boundary point k = (0.5, 0, 0.5)", "distance_to_the_next_conduction_band_eV": 0.11, "hole_mass_mₑ": 13, "hole_masses_by_direction_mₑ": {"along b": 11, "along c": 14, "along a": 15}, "hole_density_of_states_mass_mₑ": 9.9, "effective_density_of_valence_states_at_300_K_per_cm3": 7.8e+20, "valence_top_at": "Γ", "distance_to_the_next_valence_band_eV": 0.0}, "ground_state": {"method": "r²SCAN", "program": "dft", "energy_above_hull_meV_per_atom": 0, "magnetic_order": "none"}, "notes_on_the_results": {"notes": ["The gap of these bands, 2.50 eV, is well under HSE06's with spin–orbit coupling, 4.34, but HSE06 can overstate the gaps of such compounds, so either may be the nearer."], "on_the_method": {"known_error": "We have no test on bands as narrow as its holes', whose masses depend strongly on the functional, and whose real carriers often hop as small polarons."}}, "run_times": {"this_property": ["r²SCAN single point with band energies, 5 runs (22 atoms, 45 k-points): from 10 s (bands at 38 k-points) to 42 s (bands at 320 k-points) on 16 vCPUs (Intel Xeon), summing to 2.2 min.", "r²SCAN single point with band energies (22 atoms, 45 k-points, bands at 12 k-points): 17 s on 4 vCPUs (Intel Xeon).", "BoltzTraP2, band interpolation and Boltzmann transport (22 atoms, 10 bands, 408 irreducible k-points): 13 s on 4 vCPUs (AMD EPYC).", "Together these used 38 vCPU-minutes."]}}